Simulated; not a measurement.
{"formula": "BN", "space_group": "F-43m", "property": "a dopant's or impurity's charge states, levels and formation energy", "of": {"defect": "Se on N's site"}, "series": ["Guests on N's site in BN (F-43m)", "Se on N's site in different crystals"], "results": {"r²SCAN": {"method": {"name": "r²SCAN supercell at one k-point, searched from several starting structures in PBEsol, corrected for its size, and set against HSE06's band edges, with the energies of the states that are stable or nearly so from a larger supercell of 280 atoms", "program": "VASP 6.6.1 for the supercells and the alignment of the band edges, and our DFT code for the host's permittivities, gap in HSE06 and competing phases, with our own scripts for the search, the relaxations and the size correction", "known_error": "As it's run here, 16 levels of single donors were 0.12 eV from measured ones on average, or 39% of their mean depth. It gave no value for 4 more, which may be the harder ones. The tests of the method as it's run here weren't blind: the calculation, and our rules for which values count, were refined after results on those cases had been seen, though nothing was fitted to them. With earlier builds and no larger supercell, a blind test missed our pass mark on 20 donors, whose depths were 0.15 eV from measured ones on average (75% of the mean depth). Formation energies were checked only for 8 interstitial 3d metals in Si, and were 0.43 eV (16%) from measured ones on average, and mostly too low.", "formation_energies": "They are VASP's, all lowered by 0.23 eV, which is our DFT code's difference from it on single points at a charge of +1, each with its own elements. That is because VASP's PAW files here are lighter."}, "values": {"host_band_gap_in_HSE06_eV": 5.79, "stable_charges": [1, 0], "further_charges_may_be_stable": true, "transition_levels": [{"charges": "+1/0", "rests_on": "a hydrogen-like model with r²SCAN's band mass", "above_valence_band_eV": 5.68, "below_conduction_band_eV": 0.11, "kind": "shallow donor"}], "formation_energy_with_fermi_level_at_valence_band_top_eV": {"+1": 4.28, "0": 9.96}, "formation_energy_with_fermi_level_in_mid_gap_eV": 7.17, "growth_for_these_energies": {"favours_the_defect": "most", "chemical_potentials_from_elements_at_0_K_eV": {"Se": -0.11, "N": -2.26}, "in_equilibrium_with": ["solid BSe from our own calculations"]}}, "bader_charges": {"method": "Bader's partition of r²SCAN's density in our DFT code, on VASP's structures and spins, in units of e. They are usually much smaller than formal charges.", "by_the_cell's_charge": {"+1": {"guest": -1.26, "atom_that_it_replaces": -2.26, "nearest_neighbours": [{"element": "B", "count": 4, "mean_charge": 2.17, "in_the_perfect_crystal": 2.26}]}}}, "second_code": {"method": "Our DFT code repeated the stable states in r²SCAN as single points on VASP's structures and spins, with its own PAW files and its own energies of the elements. It then searched each for a lower electronic state, with the spin free and the atoms held. The structures, the band edges, any change in a larger supercell and any hydrogen-like estimate are taken from the first calculation, so those aren't checked.", "formation_energy_from_the_elements_in_mid_gap": {"VASP_eV": 9.55, "dft_eV": 9.33, "difference_as_percent": -2.4}, "search_by_charge": {"+1": "It found no state more than 0.05 eV lower."}}}, "HSE06": {"method": {"name": "HSE06 supercell at one k-point, with the atoms relaxed from where r²SCAN left them after a search in PBEsol, and corrected for its size, with r²SCAN's changes of energy in a larger supercell of 280 atoms", "program": "Our DFT code, after the semilocal runs in VASP 6.6.1, with our own scripts for the search, the relaxations and the size correction", "known_error": "As it's run here, 19 levels of single donors were 0.10 eV from measured ones on average, or 32% of their mean depth. It gave no value for 1 more, which may be the harder ones. The tests of the method as it's run here weren't blind: the calculation, and our rules for which values count, were refined after results on those cases had been seen, though nothing was fitted to them. With an earlier build of VASP, no larger supercell and the atoms held, a blind test missed our pass mark on 20 donors, whose depths were 0.13 eV from measured ones on average (59% of the mean depth)."}, "values": {"host_band_gap_eV": 5.79, "stable_charges": [1, 0], "further_charges_may_be_stable": true, "transition_levels": [{"charges": "+1/0", "rests_on": "a hydrogen-like model with r²SCAN's band mass", "above_valence_band_eV": 5.68, "below_conduction_band_eV": 0.11, "kind": "shallow donor"}]}}, "DD-RSH-CAM": {"method": {"name": "DD-RSH-CAM supercell at one k-point, with the atoms relaxed from where r²SCAN left them after a search in PBEsol, and corrected for its size, with r²SCAN's changes of energy in a larger supercell of 280 atoms", "program": "Our DFT code, after the semilocal runs in VASP 6.6.1, with our own scripts for the search, the relaxations and the size correction", "known_error": "As it's run here, 20 levels of single donors were 0.15 eV from measured ones on average, or 50% of their mean depth, and mostly too deep. The tests of the method as it's run here weren't blind: the calculation, and our rules for which values count, were refined after results on those cases had been seen, though nothing was fitted to them. With an earlier build of VASP, no larger supercell and the atoms held, a blind test missed our pass mark on 17 donors, whose depths were 0.19 eV from measured ones on average (79% of the mean depth)."}, "values": {"stable_charges": null, "transition_levels": null}}}, "agreement": "The functionals r²SCAN and HSE06 agree that this defect can turn positive (a donor level), and that it is stable at a charge of +1 and 0. A level counts here however deep it is, and needn't dope the crystal. Further charges may be stable in each. The defect has no settled list of charges in DD-RSH-CAM. The one level that can be compared is (+1/0): r²SCAN and HSE06 make it shallow by the same hydrogen-like model, and differ by under 1% of the gap. Levels that aren't settled in DD-RSH-CAM are left out of this comparison, and may differ more. These results aren't independent: the hybrids start from r²SCAN's structures and spins, or from each other's, and try no other charge, and r²SCAN takes HSE06's band edges.", "formation_energy_from_the_elements_in_mid_gap": {"about": "The guest comes from its element at 0 K, and any atom that it replaces returns to its own, so no compound limits their chemical potentials. The Fermi level is in the middle of HSE06's gap, and each method has its own lowest charge there. The elements have r²SCAN's structures and magnetic orders in each method, but for weak moments and moves worth under 0.05 eV, and any change that r²SCAN found in a larger supercell is added in each. Unless it's noted otherwise, the r²SCAN and rev-vdW-DF2 values are VASP's, shifted by our DFT code's difference from it on single points in r²SCAN. The HSE06 value comes from the same code and supercells as its levels, with no dispersion forces. The rev-vdW-DF2 value comes from single points in VASP on r²SCAN's structures and spins, at each charge within 0.5 eV of the lowest in r²SCAN. HSE06's and rev-vdW-DF2's formation energies haven't been checked against measurements. The shift of VASP's values is 0.23 eV downwards.", "r²SCAN": {"program": "VASP, shifted towards our DFT code", "charge": 1, "energy_eV": 9.33}, "HSE06": {"program": "our DFT code", "charge": 1, "energy_eV": 9.01, "by_charge_with_fermi_level_at_valence_band_top_eV": {"+1": 6.11}}, "rev-vdW-DF2": {"program": "VASP, shifted towards our DFT code", "charge": 1, "energy_eV": 9.36}, "agreement": {"on_the_sign": "they agree", "spread_eV": 0.35, "spread_as_percent_of_the_mean_size": 4}}, "explaining_quantities": {"about": "These are for the first supercell, and the charges that came out stable, except those whose energy is only an estimate. Each functional relaxes from the last one's structure, and stops once it's predicted to gain under 8 meV more (16 in r²SCAN, after its first step), so distances may be a few hundredths of an Å off its own minimum, or still the last one's. One k-point can split bonds that should be equal, by as much as 6% for a soft centre in a narrow gap, and so a splitting of that size doesn't show a real distortion. A guest's move off its site may be false too. Orbitals are Kohn–Sham ones at the supercell's one k-point, which misses the band edges, and count from that functional's own valence-band top with no correction for the cell's charge, so they aren't transition levels. The nearest atoms needn't all be bonded.", "host_band_edges_on_r²SCAN's_structure_with_the_mean_potentials_aligned": {"r²SCAN": {"valence_band_top_eV": 0.0, "conduction_band_bottom_eV": 4.98}, "HSE06": {"valence_band_top_eV": -0.7, "conduction_band_bottom_eV": 5.09}}, "host_static_permittivity_in_r²SCAN_principal_values": [6.9, 6.9, 6.9], "r²SCAN": {"moments_and_shares": "within VASP's atomic spheres", "nearest_atoms_of_the_replaced_atom_Å": {"B": [1.56, 1.56, 1.56, 1.56]}, "by_charge": {"+1": {"nearest_atoms_Å": {"B": [1.83, 1.83, 1.83, 1.83]}, "guest_off_its_site_Å": 0.0, "largest_move_of_a_host_atom_Å": 0.27, "the_cell's_moment_μB": 0, "highest_filled_orbital": {"eV": -0.13, "percent_on_the_guest": 5}, "lowest_empty_orbital": {"eV": 5.5, "percent_on_the_guest": 4}}}}, "HSE06": {"moments_and_shares": "Hirshfeld's and Voronoi's, in our DFT code", "nearest_atoms_of_the_replaced_atom_Å": {"B": [1.56, 1.56, 1.56, 1.56]}, "by_charge": {"+1": {"nearest_atoms_Å": {"B": [1.84, 1.84, 1.84, 1.84]}, "guest_off_its_site_Å": 0.0, "largest_move_of_a_host_atom_Å": 0.28, "the_cell's_moment_μB": 0, "highest_filled_orbital": {"eV": -0.14, "percent_on_the_guest": 4}, "lowest_empty_orbital": {"eV": 6.3, "percent_on_the_guest": 2}}}}, "DD-RSH-CAM": {"moments_and_shares": "Hirshfeld's and Voronoi's, in our DFT code", "nearest_atoms_of_the_replaced_atom_Å": {"B": [1.56, 1.56, 1.56, 1.56]}, "by_charge": {"+1": {"is_settled": false, "nearest_atoms_Å": {"B": [1.84, 1.84, 1.84, 1.84]}, "guest_off_its_site_Å": 0.0, "largest_move_of_a_host_atom_Å": 0.28, "the_cell's_moment_μB": 0, "highest_filled_orbital": {"eV": -0.14, "percent_on_the_guest": 5}, "lowest_empty_orbital": {"eV": 7.09, "percent_on_the_guest": 2}}, "0": {"is_settled": false, "nearest_atoms_Å": {"B": [1.86, 1.85, 1.86, 1.86]}, "guest_off_its_site_Å": 0.0, "largest_move_of_a_host_atom_Å": 0.3, "the_cell's_moment_μB": 1, "moment_on_the_guest_μB": 0.02, "highest_filled_orbital": {"eV": 6.08, "percent_on_the_guest": 2}, "lowest_empty_orbital": {"eV": 7.1, "percent_on_the_guest": 2}}}}}, "structure": {"host": {"relaxed_in": "r²SCAN", "relaxed_by": "our DFT code", "cell": {"a": 3.61}, "sites": [["B", "4a", 0, 0, 0], ["N", "4c", 0.25, 0.25, 0.25]], "starting_structure": "a measured one from the Crystallography Open Database"}, "defect_in_r²SCAN": {"supercell_vectors_Å": [[-7.219, 0.0, 7.219], [0.0, 7.219, 7.219], [-7.219, 7.219, 0.0]], "the_16_nearest_atoms_from_the_guest_by_charge_Å": {"+1": [["B", 1.05, 1.06, -1.06], ["B", -1.06, -1.05, -1.06], ["B", 1.06, -1.06, 1.05], ["B", -1.06, 1.06, 1.05], ["N", -0.01, 1.84, 1.84], ["N", 1.84, -0.01, 1.84], ["N", 1.84, 1.85, -0.01], ["N", -1.85, 0.01, 1.84], ["N", 0.01, -1.85, 1.84], ["N", 1.85, -1.85, 0.01], ["N", -1.85, -1.85, -0.01], ["N", -1.85, 1.85, 0.0], ["N", -0.01, -1.85, -1.85], ["N", 1.84, 0.01, -1.85], ["N", -1.85, -0.01, -1.85], ["N", 0.01, 1.85, -1.85]]}}}, "notes": {"on all the methods": ["Charges from +1 to −1 were calculated, in a supercell of 128 atoms whose images lie 10.2 Å apart. There, at one mean-value k-point, away from Γ, VASP relaxed 17 defect structures with PBEsol, and then, with r²SCAN, the best at each charge that the defect held. A relaxation stops, often at its first step in the second functional, once it is predicted to gain under 4 meV more in the first or 8 meV in the second (16 after its first step), and that gain is counted. One that runs out of steps may have up to 50 meV left. The size correction (after Kumagai and Oba) uses a static permittivity of 6.9. Of the structures in PBEsol, 8 began from random distortions, at charges of +1 and 0. Where PBEsol left other forms near the best there, the lowest few were relaxed in r²SCAN too. That stage found no clearly lower state that is counted.", "Every value leaves out spin–orbit coupling, which in r²SCAN hardly changes the host's gap.", "The host was relaxed with its symmetry kept. On a coarser k-mesh that both codes took, VASP's gap with the supercell's PAW files differs from our DFT code's in HSE06 by −0.008 eV (−0.1%), and in DD-RSH-CAM by −0.005 eV (−0.1%).", "DD-RSH-CAM's share of exact exchange comes from the electronic permittivity in r²SCAN, and wasn't made self-consistent. Fitted to the screening in the random-phase approximation on r²SCAN's bands, its inverse range is 1.65 Å⁻¹.", "The search can still miss a lower structure. In 91 settled defects of a random sample, twelve further random starting structures at each charge that they held lowered the least energy at some Fermi level by over 0.1 eV in 11, in r²SCAN's first supercell. The median of those falls was 0.4 eV (17% of the gap), and the largest 1.9 eV. Counting unstable charges too, 27 of 424 states fell by over 0.1 eV. This record's values include no such further random structures.", "To scale any error here, 0.1 eV is 1.7% of this crystal's gap in HSE06. The tests and other runs of ours that the methods' notes cite mostly used earlier builds of the programs."], "on r²SCAN": ["Aligned by the mean electrostatic potential, HSE06's valence-band top lies 0.70 eV below r²SCAN's, and its conduction-band bottom 0.11 eV above r²SCAN's, whose gap is 4.98 eV with the supercell's settings. Unless it is said below, a deep level stays put while those edges move, so its depth changes by that edge's shift.", "With r²SCAN, VASP also relaxed the states that are stable or nearly so in a larger supercell, of 280 atoms whose images lie 13.0 Å apart, and corrected them likewise. That changed their energies by −0.17 eV at +1. The results include those changes, while the structures are the first cell's. Any other charge takes the change of the nearest one that was repeated. Counting from the valence-band top, the first cell alone gave (+1/0) shallow, about 0.11 eV from the conduction-band bottom by a hydrogen-like model. A still larger cell might move the formation energy by up to as much again, either way.", "The level (+1/0) is shallow: no deeper state of its electron was found by a search that began in PBEsol, and a hydrogen-like model with a calculated band mass of 0.38 free-electron masses binds it by roughly 0.11 eV.", "At a charge of +1, it has 4 B at 1.83 Å, where N had 4 B at 1.56 Å.", "At a charge of −1 the extra electrons spread widely from each of the search's usual starting structures that settled in PBEsol, whose conduction band lies too low. So three distorted starting structures were relaxed again at a k-point where that band lies 0.51 eV higher. The lowest structure that kept those electrons localised wasn't the best at that charge back at the usual k-point. A DX centre isn't ruled out.", "With the Fermi level at the valence-band top, the formation energy is 16.70 eV at a charge of −1. By these runs that charge is never stable, and in a larger cell the defect may not keep it.", "N₂ is taken as no richer than at 1000 K and 1 bar, and all else is at 0 K.", "The supercell's shape and volume were held, and the strain around this Se reaches its images, so the formation energies may be too high or too low.", "HSE06 often makes so wide a gap too narrow, by a few tenths of an eV or, in the widest, by over 2 eV, so levels may lie further from one edge or both than is given, and one just inside the true gap may be missed. The edges' error also passes into the formation energies of charged states, and of those with a shallow or localised carrier.", "The chemical potentials rest on energies at 0 K in r²SCAN, by our DFT code, of the elements, the host and any competing phases, each relaxed within its symmetry and searched for lower magnetic states in small cells. Those phases were picked from lists of known and predicted crystals by earlier calculations and learned potentials' estimates, so one may have been missed. Unmeasured cells that seem to be only the host with a little of the guest weren't counted.", "The formation energy depends only on the difference between the two chemical potentials, and other pairs may give the same.", "The potentials depend on a compound of which our lists have no measured structure. If it isn't really so stable, the defect would usually cost less.", "Only the nearest neighbours are listed, so longer bonds may be left out."], "on HSE06": ["Our DFT code then relaxed the perfect cell and three of the defect's structures in HSE06, on the same lattice. The perfect cell's atoms hardly moved. The valence-band top is the perfect cell's highest level, moved by HSE06's step from its k-point to the true top, and the gap of 5.8 eV is HSE06's by our DFT code.", "At each structure's end our DFT code searched for a lower electronic state, with the net spin free. The atoms were held in that search, so it can miss a state that is lower only once they have moved. For the states that count it found none more than 0.03 eV lower.", "With r²SCAN, VASP also relaxed the states that are stable or nearly so in a larger supercell, of 280 atoms whose images lie 13.0 Å apart, and corrected them likewise. That changed their energies by −0.17 eV at +1. HSE06 wasn't run in that cell, and its energies at those charges are given the same changes. Any other charge takes the change of the nearest one that was repeated.", "As the Fermi level rises through the gap, the defect's charge goes from +1 to 0. (+1/0) is shallow: no deeper state of its electron was found, and a hydrogen-like model with a calculated band mass of 0.38 free-electron masses binds it by roughly 0.11 eV. No negative state was found to be stable in the gap (though the crossing (+1/−1) lies only 0.30 eV inside the conduction band).", "Counting from the valence-band top, the study from r²SCAN's energies, in the same gap, has (+1/0) shallow, about 0.11 eV from the conduction-band bottom by a hydrogen-like model.", "At a charge of +1, it has 4 B at 1.84 Å, where N had 4 B at 1.56 Å.", "The defect's own relaxation in HSE06 gained 0.01 eV at +1, 0.01 eV at 0 and 0.01 eV at −1.", "At a charge of −1 the extra electrons spread widely from each of the search's usual starting structures that settled in PBEsol, whose conduction band lies too low. So three distorted starting structures were relaxed again at a k-point where that band lies 0.51 eV higher. The lowest structure that kept those electrons localised wasn't the best at that charge back at the usual k-point. A DX centre isn't ruled out.", "A shallow level's depth isn't the hybrid's own, since the model takes the mass and permittivity that the study in r²SCAN used. HSE06 often makes so wide a gap too narrow, by a few tenths of an eV or, in the widest, by over 2 eV, so levels may lie further from one edge or both than is given, and one just inside the true gap may be missed.", "Only the nearest neighbours are listed, so longer bonds may be left out."], "on DD-RSH-CAM": ["Our DFT code then relaxed the perfect cell and three of the defect's structures in DD-RSH-CAM, on the same lattice. The perfect cell's atoms hardly moved. The valence-band top is the perfect cell's highest level, moved by DD-RSH-CAM's step from its k-point to the true top, and the gap of 6.5 eV is DD-RSH-CAM's by our DFT code. DD-RSH-CAM's share of exact exchange falls from 100% at short range to 22% at long range, which is the inverse of the crystal's electronic permittivity, and is half way between at 0.3 Å.", "At each structure's end our DFT code searched for a lower electronic state, with the net spin free. The atoms were held in that search, so it can miss a state that is lower only once they have moved. For the states that count it found none more than 0.03 eV lower.", "With r²SCAN, VASP also relaxed the states that are stable or nearly so in a larger supercell, of 280 atoms whose images lie 13.0 Å apart, and corrected them likewise. That changed their energies by −0.17 eV at +1. DD-RSH-CAM wasn't run in that cell, and its energies at those charges are given the same changes. Any other charge takes the change of the nearest one that was repeated.", "Its levels in DD-RSH-CAM aren't settled, since at a charge of 0 a carrier has a wide orbital, which in so small a cell gains up to 0.4 eV too much by exchange with itself.", "Counting from the valence-band top, the study from r²SCAN's energies, in HSE06's gap of 5.8 eV, has (+1/0) shallow, about 0.11 eV from the conduction-band bottom by a hydrogen-like model.", "These further numbers aren't settled. By DD-RSH-CAM's own states, at +1, 0 and −1, (+1/0) lies 0.17 eV below the conduction-band bottom. The energy of so spread an electron depends on the cell. At its one k-point, the perfect crystal's lowest empty level lies 0.79 eV above the conduction-band bottom, and the electron gains up to 0.44 eV by exchange with itself."]}, "run_times": ["HSE06 single point, with a search for lower states, in our DFT code (128 atoms): 215 s on 8 vCPUs (AMD EPYC).", "HSE06 relaxation, with a search for lower states, in our DFT code, 4 runs (128 atoms): 81 to 1,058 s each on 8 vCPUs (AMD EPYC, Intel Xeon).", "HSE06 band edges of the host in our DFT code (2 atoms): 5 s on 16 vCPUs (AMD EPYC).", "DD-RSH-CAM single point, with a search for lower states, in our DFT code (128 atoms): 271 s on 8 vCPUs (AMD EPYC).", "DD-RSH-CAM relaxation, with a search for lower states, in our DFT code, 4 runs (128 atoms): 178 to 1,314 s each on 8 vCPUs (AMD EPYC, Intel Xeon).", "DD-RSH-CAM band edges of the host in our DFT code (2 atoms): 8 s on 16 vCPUs (AMD EPYC).", "HSE06 single point of a reference in our DFT code, 2 runs (2 to 3 atoms): 8 to 26 s each on 8 vCPUs (AMD EPYC).", "r²SCAN single point, with a search for lower states, in our DFT code, 2 runs (128 atoms): 38 to 57 s each on 8 vCPUs (AMD EPYC).", "r²SCAN single point of a reference in our DFT code, 2 runs (2 to 3 atoms): 3 to 4 s each on 8 vCPUs (AMD EPYC)."]}